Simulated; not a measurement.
{"step": "Mo((CH3)3CN)(NH3)* → Mo(NH3)* + (CH3)3CN*", "face": "β-Mo₂N(001)", "about": "Part of a network of reactions for the thermal atomic layer deposition of Mo2N on itself. The slab was cut from the crystal at rev-vdW-DF2's lattice (a = 4.244, c = 7.987 Å), and is 10.3 Å thick, with its lowest 67% of atoms held and Mo and N outermost. In rev-vdW-DF2 it had the lowest surface energy of 12 endings with the film's own formula, of 8 low-index faces that aren't polar, each in its smallest cell. In rev-vdW-DF2's tests of this slab with Cl, CO and an adatom, a finer k-mesh than the energies' moved an energy of adsorption by up to 0.03 eV (1.3%), a wider cell (where the site was the same) by 0.01 eV (0.4%), and more held layers by 0.01 eV (0.6%), where the percentages are of those energies' mean size. In rev-vdW-DF2 3.5% of the bulk crystal's phonon modes are imaginary, down to 125i cm⁻¹, so it may distort, though this slab didn't. By that functional's static energies this ending would take up more N wherever the film is stable, so a lone fragment here binds to a face that would probably be partly covered. Vibrations are taken on a rigid slab, so by the reduced mass the stretch of a bond to one of its N, other than H's, can be a quarter or more too low. The film is taken to be this form of the crystal, though it may grow in another, or be amorphous.", "method": "Plane-wave PAW DFT in our DFT code. rev-vdW-DF2 made the structures and vibrations, from starts that learned potentials proposed, and r²SCAN+rVV10, optB88-vdW and RPBE are single points on those structures. optB88-vdW is close kin to rev-vdW-DF2, so their agreement shows little, and RPBE has no dispersion, so it binds large fragments too weakly. A star marks what is adsorbed. Each fragment is alone in its cell on a clean face, where a film that grows is crowded and rough. Energies are electronic, with no zero-point energy unless they say so. The slab is Mo72N36, with its lowest 72 atoms held, in a cell of 1.08 nm² by 27.5 Å, with a dipole correction. Its k-mesh is 2×2 shifted for structures and 3×3 shifted for energies, which are extrapolated from a Gaussian smearing of 0.2 eV. Each energy had a search for lower electronic states. rev-vdW-DF2's also tested for a magnet, and the other methods have spin only where it found one. Wavenumbers are with the slab held still, so by the reduced mass the stretch of a bond to one of its atoms is too low, by up to about half where that atom is much the lighter. Reactants and products are each at their lowest found, and apart, from runs that aren't among those timed here. Atoms count as bonded within 1.22 times the sum of their covalent radii plus 0.1 Å, and hollows of different stacking aren't told apart.", "search": "The learned potential PET-MAD began 18 scans and 40 guesses with the bonds half made, and refined the lowest, which it also tried at 24 other places. Another learned potential climbed from 32 copies of the lowest tops. DFT tried 4 of the lowest paths, and a lower one may exist. Moves between sites and conformers are taken to be faster than the step. One calculator jumped between all these structures, which is the likely cause of any warning on its trajectory's energy.", "known_errors": ["Against 15 barriers of small molecules on Ru, Rh, Ir and NiAl, derived from measurements (three are those of functionals that match molecular beams, one of them RPBE), the mean absolute error was 0.41 eV (46% of the mean size) in rev-vdW-DF2, 0.50 (55%) in r²SCAN+rVV10, 0.35 (39%) in optB88-vdW and 0.16 (18%) in RPBE. On average rev-vdW-DF2 put the 7 from the gas 0.56 eV (77%) too low, the 5 splittings on the surface 0.29 eV (31%) too low and the 3 recombinations 0.28 eV (22%) too high. In rev-vdW-DF2, 29 differences between them of over 0.2 eV (0.87 on average) were 58% off, and 86% had the right sign. So rev-vdW-DF2 missed our pass mark (0.2 eV and 25%, with differences under 50% off and 85% right in sign). RPBE met it. Trends between faces are barely tested. No measured case had a halogen, a precursor or a large ligand, or was on Mo or a silicide.", "In all 26 whole reactions that were checked against tabulated enthalpies (of metal halides, carbonyls and RuO₄), all four methods put the way from the gaseous precursor to the film too far uphill, by a mean 1.6 to 1.9 eV a molecule (47% to 57% of the mean size). Their spread doesn't show this error, and how it's shared among the steps is unknown.", "A random 162 steps were searched again on PET-MAD alone, about three times as hard and from another seed. In rev-vdW-DF2 its top was over 0.1 eV lower (about 14% of a typical barrier) in 24, and that much higher in 11. Only 10 of the lower ones were converged saddles that lead to the products, and those were at most 0.5 eV lower.", "As a test of the program alone, VASP made r²SCAN+rVV10 single points on the same structures for 1099 steps of smaller fragments without spin. Its barriers differed from our DFT code's by a mean 0.004 eV (0.6% of their mean size), and by at most 0.03."], "outcome": "The top is a saddle that was converged on DFT's forces, with a negative curvature along its mode. DFT relaxations from its two sides gave the structures before and after it. Those could stop at 0.05 eV/Å, so either may be a shelf and no true minimum.", "top_above_the_reactants_eV": {"rev-vdW-DF2": 0.96, "r²SCAN+rVV10": 1.04, "optB88-vdW": 0.93, "RPBE": 0.67, "range": "0.37 eV, 41% of their mean size (0.11 eV without RPBE)"}, "reaction_energy_eV": {"rev-vdW-DF2": 0.14, "r²SCAN+rVV10": 0.33, "optB88-vdW": 0.19, "RPBE": 0.26, "range": "0.19 eV, 83% of their mean size (0.19 eV without RPBE)", "signs": "agree"}, "rates": {"about": "By transition-state theory, at kT/h over the highest in free energy of the top and the two sides, with no tunnelling, diffusion or count of equivalent paths. Where two fragments meet, a constant is per site, and is to be multiplied by both coverages. The adsorbate's atoms vibrate harmonically on a rigid slab, with imaginary modes and those under 50 cm⁻¹ raised to that, which understates the entropy of what is loosely bound.", "°C": [200, 300, 400], "forward": {"rev-vdW-DF2_zero_point_change_to_the_top_eV": -0.02, "rev-vdW-DF2_prefactor_over_the_top_at_300_°C_per_s": "4.6e+13", "log10_rate_constant_per_s": {"rev-vdW-DF2": [3.5, 5.3, 6.6], "r²SCAN+rVV10": [2.7, 4.7, 6.1], "optB88-vdW": [3.9, 5.6, 6.9], "RPBE": [6.6, 7.9, 8.8], "range": [3.9, 3.2, 2.7], "range_without_RPBE": [1.2, 0.9, 0.8]}}, "backward": {"rev-vdW-DF2_zero_point_change_to_the_top_eV": 0.0, "rev-vdW-DF2_prefactor_over_the_top_at_300_°C_per_s": "3.1e+12", "log10_rate_constant_per_s": {"rev-vdW-DF2": [3.7, 5.2, 6.3], "r²SCAN+rVV10": [4.9, 6.3, 7.2], "optB88-vdW": [4.6, 6.0, 6.9], "RPBE": [8.0, 8.8, 9.4], "range": [4.3, 3.6, 3.1], "range_without_RPBE": [1.2, 1.1, 0.9]}}}, "in_rev-vdW-DF2": {"apart": {"Mo((CH3)3CN)(NH3)*": "Mo to 4 Mo; N to 2 Mo", "Mo(NH3)*": "Mo to 5 Mo", "(CH3)3CN*": "N to 4 Mo"}, "along_the_path": {"before": {"eV_against_the_top_on_the_structures_mesh": -0.93, "parting_Mo1–N15_Å": 1.89, "bonded": "Mo to 4 Mo; N to 1 Mo"}, "top": {"eV_against_the_top_on_the_structures_mesh": 0.0, "parting_Mo1–N15_Å": 2.81, "bonded": "Mo to 5 Mo; N to 1 Mo"}, "after": {"eV_against_the_top_on_the_structures_mesh": -0.02, "parting_Mo1–N15_Å": 3.15, "bonded": "Mo to 5 Mo; N to 1 Mo"}}, "at_the_top": {"bonds_to_the_slab_Å": {"Mo1–Mo(s)": [2.34, 2.58, 2.66, 2.81, 3.46], "N15–Mo(s)": [1.78]}, "own_bonds_Å": {"C2–C6": 1.54, "C6–C7": 1.54, "C6–C11": 1.54, "C6–N15": 1.44, "Mo1–N16": 2.25}, "bader_charge_e": -0.32, "bader_charges_e": {"Mo1": 0.3, "C2": 0.01, "C6": 0.4, "C7": 0.02, "C11": 0.02, "N15": -1.04, "N16": -1.08}, "work_function_eV": {"clean": 4.15, "with_it": 2.71}, "d_band_centre_of_the_bonded_atoms_when_clean_eV": -0.33, "largest_move_of_a_slab_atom_Å": 0.41, "wavenumbers_cm-1": "74i 31i 40 46 63 65 110 137 139 180 187 234 247 286 307 341 359 364 460 490 506 529 536 778 884 894 929 995 1006 1074 1130 1177 1185 1188 1312 1328 1354 1411 1425 1430 1434 1439 1459 1569 1588 2861 2919 2929 2963 2985 2996 3001 3005 3007 3313 3413 3432", "structure_Å": "Mo1 0.00 0.00 1.34; C2 -4.17 -1.72 2.96; H3 -4.67 -2.35 2.20; H4 -4.25 -0.66 2.67; H5 -4.71 -1.87 3.91; C6 -2.69 -2.13 3.08; C7 -2.58 -3.64 3.39; H8 -3.08 -4.22 2.59; H9 -3.05 -3.88 4.35; H10 -1.52 -3.94 3.42; C11 -2.01 -1.32 4.20; H12 -2.51 -1.50 5.16; H13 -0.96 -1.61 4.28; H14 -2.09 -0.24 3.97; N15 -2.04 -1.88 1.82; N16 0.84 0.51 3.37; H17 1.45 1.31 3.20; H18 0.17 0.75 4.10; H19 1.43 -0.26 3.71; Mo(s) -0.23 -0.17 -2.11; Mo(s) -1.81 -1.71 0.06; Mo(s) 1.22 1.26 -0.20; Mo(s) -1.72 1.27 -0.24; Mo(s) 1.16 -1.69 -0.23"}}, "doubts": ["Some of these results are doubtful; see the notes after them."], "notes_on_the_results": {"doubts": ["The top had the program's warning on its electronic state: density in vacuum."]}, "run_times": ["a search for a fragment's poses with the learned potential PET-MAD (127 atoms): 2,417 s on 16 vCPUs (Intel Xeon).", "a search for a step's saddles with the learned potential PET-MAD (127 atoms): 755 s on 16 vCPUs (AMD EPYC).", "rev-vdW-DF2 search for a saddle and its ends in our DFT code, with the learned potential PET-MAD choosing the steps, 2 runs (127 atoms): 1,362 to 1,595 s each on 16 vCPUs (AMD EPYC, Intel Xeon).", "rev-vdW-DF2 relaxation of a slab in our DFT code (108 atoms): 56 s on 16 vCPUs (AMD EPYC).", "rev-vdW-DF2 single point on a slab in our DFT code, with a search for lower electronic states, 3 runs (108 to 127 atoms): 31 to 1,487 s each on 16 vCPUs (AMD EPYC, Intel Xeon).", "r²SCAN+rVV10 single point on a slab in our DFT code, with a search for lower electronic states, 2 runs (108 to 127 atoms): 227 to 269 s each on 16 vCPUs (AMD EPYC).", "optB88-vdW single point on a slab in our DFT code, with a search for lower electronic states, 2 runs (108 to 127 atoms): 95 to 106 s each on 16 vCPUs (Intel Xeon).", "RPBE single point on a slab in our DFT code, with a search for lower electronic states, 2 runs (108 to 127 atoms): 122 to 143 s each on 16 vCPUs (Intel Xeon).", "searches for saddles and their ends with a learned potential, and not DFT (127 atoms): 29 s on one shared H100.", "rev-vdW-DF2 force constants of an adsorbate by finite differences in our DFT code, 4 runs (127 atoms): 888 to 1,023 s each on 16 vCPUs (AMD EPYC, Intel Xeon)."]}